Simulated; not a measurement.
{"formula": "BiP5O14", "space_group": "Pnma", "property": "Bader charges", "method": {"name": "r²SCAN, with Bader's analysis of the density", "program": "our DFT code", "known_error": "In our tests on over 100 crystals, our DFT code's and VASP's mean charges of an element differed by 0.01 e in the median, and by about 0.3 e at most, in perchlorates, where our DFT code's match a calculation with all the electrons."}, "notes": ["Sites are numbered by element in the order of the structure's list, and are given only where an element's atoms differ by 0.05 e or more.", "A Bader charge is not an oxidation state: in a salt it's usually smaller, and in an alloy it also counts how the atoms share the space.", "Our own script averages the atoms' charges, and gives any maximum of the density on a bond between two like atoms of a non-metal or metalloid to those atoms.", "The values leave out spin–orbit coupling.", "The remaining notes are on the crystal's structure and ground state.", "With spin–orbit coupling a gap in r²SCAN is usually too narrow, so it needn't be nearer the real one than the gap without."], "caution": "The crystal's structure or ground state is in some doubt; see the notes after the results.", "structure": {"cell": {"a": 8.769, "b": 12.963, "c": 9.127}, "sites": [["Bi", "4c", 0.0227, 0.25, 0.0641], ["P", "4c", 0.4315, 0.25, 0.0036], ["P", "8d", 0.0082, 0.5835, 0.2976], ["P", "8d", 0.2438, 0.5634, 0.7714], ["O", "4c", 0.2745, 0.25, 0.9426], ["O", "4c", 0.4645, 0.25, 0.1619], ["O", "8d", 0.007, 0.634, 0.1546], ["O", "8d", 0.0258, 0.1544, 0.5673], ["O", "8d", 0.114, 0.5031, 0.6793], ["O", "8d", 0.1571, 0.111, 0.1585], ["O", "8d", 0.1635, 0.5317, 0.3434], ["O", "8d", 0.1763, 0.623, 0.8926]], "relaxed_in": "r²SCAN", "starting_structure": "a calculated one from the Materials Project"}, "values": {"mean_charges_e": {"Bi": 2.33, "P": 3.88, "O": -1.55}, "charges_of_unlike_sites_e": {"O1": -1.52, "O2": -1.53, "O3": -1.52, "O4": -1.59, "O5": -1.6, "O6": -1.52, "O7": -1.59, "O8": -1.51}, "mean_basin_volumes_Å3": {"Bi": 16.3, "P": 2.9, "O": 16.0}}, "ground_state": {"method": "r²SCAN", "program": "our DFT code", "energy_above_hull_meV_per_atom": 0, "magnetic_order": "none"}, "notes_on_the_results": {"notes": ["The remaining notes are on the crystal's structure and ground state.", "The ground state's band edges weren't searched for again with spin–orbit coupling, so its gap with that may be too wide.", "Without spin–orbit coupling, a wide gap in r²SCAN of an oxide of Bi is typically within about 10% of the measured edge of absorption."]}, "run_times": {"this_property": ["Our DFT code, r²SCAN single point with Bader charges (80 atoms, 36 k-points): 73 s on 16 vCPUs (AMD EPYC)."]}}